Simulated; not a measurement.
{"material": "amorphous Si₅₉Al₄₁ oxynitride with 59% N", "nominal_atomic_percent": {"Al": 17.18, "N": 34.27, "O": 23.82, "Si": 24.73}, "how_its_cells_were_made": "The learned potential PET-MAD-S 1.6 cooled 6 melts of about 105 atoms (starting temperature 3800 to 4100 K) at 83 to 90 K/ps, with its pressure corrected to DFT's, to 45% of their starting temperature, and then to 300 K in a few ps. VASP, in r²SCAN+rVV10 without spin, then relaxed each glass's atoms and volume at 0 K. Springs kept the hot anions from pairing. So fast a quench leaves more disorder than a real glass has, and the composition may really crystallise or unmix.", "cell": "Number 5 of 6. One cell's values scatter about the glass's.", "atoms_in_the_cell": {"Al": 18, "N": 36, "O": 25, "Si": 26}, "structure": {"method": "A learned potential's quench, last relaxed in r²SCAN+rVV10 by our DFT code.", "cubic_cell_side_angstrom": 10.501, "positions_angstrom": {"Al": [[6.46, 2.96, 10.24], [2.13, 2.03, 3.18], [5.27, 7.69, 9.63], [7.14, 9.18, 8.49], [6.01, 6.52, 2.95], [8.55, 1.27, 9.57], [6.03, 1.66, 7.52], [7.19, 8.46, 1.46], [8.84, 6.01, 4.09], [0.45, 0.42, 4.74], [5.07, 7.53, 6.41], [7.04, 8.87, 4.4], [7.84, 6.76, 6.8], [2.15, 3.89, 0.64], [4.64, 2.05, 2.1], [9.41, 9.77, 7.19], [10.01, 3.93, 0.3], [8.08, 1.36, 5.36]], "N": [[2.21, 5.89, 3.57], [1.01, 5.15, 1.14], [8.77, 9.31, 1.74], [5.86, 8.5, 2.92], [3.71, 8.53, 9.15], [3.23, 9.67, 3.59], [10.42, 7.1, 2.22], [10.03, 0.61, 10.35], [10.22, 4.0, 7.52], [2.92, 3.39, 2.23], [7.05, 1.27, 0.04], [1.37, 7.21, 10.0], [6.02, 7.18, 8.02], [4.7, 5.41, 2.38], [5.62, 10.42, 8.4], [3.11, 8.6, 1.47], [1.92, 0.2, 5.83], [1.02, 2.9, 10.01], [7.75, 2.25, 6.99], [1.75, 5.56, 6.26], [0.51, 9.56, 3.47], [5.32, 2.7, 8.83], [0.66, 2.12, 4.17], [9.24, 5.57, 10.5], [2.56, 3.38, 7.71], [7.55, 5.06, 7.56], [4.49, 4.96, 7.62], [6.28, 5.07, 10.08], [10.05, 4.75, 3.55], [8.38, 2.63, 3.97], [7.26, 6.68, 1.65], [4.89, 0.29, 1.4], [6.48, 8.93, 10.32], [3.73, 4.0, 4.92], [0.58, 9.33, 7.86], [10.17, 2.72, 1.69]], "O": [[7.17, 5.24, 3.92], [6.61, 7.47, 5.49], [8.55, 3.12, 9.41], [4.03, 6.66, 5.34], [8.28, 8.39, 7.29], [0.54, 1.48, 7.77], [8.65, 7.92, 4.01], [3.81, 1.6, 3.72], [9.34, 6.09, 5.83], [5.23, 3.27, 0.98], [5.09, 1.84, 6.06], [10.38, 6.71, 7.93], [8.35, 10.48, 8.41], [9.5, 0.25, 5.74], [0.84, 9.28, 0.97], [3.54, 4.34, 10.13], [4.24, 6.62, 0.12], [7.05, 10.47, 4.99], [7.57, 4.02, 1.63], [1.89, 8.1, 5.37], [5.79, 2.89, 3.51], [1.77, 0.91, 1.73], [2.9, 0.4, 8.28], [4.1, 9.13, 6.46], [9.61, 8.33, 9.87]], "Si": [[4.41, 9.37, 2.38], [2.42, 6.63, 5.09], [5.89, 0.1, 10.47], [9.96, 3.02, 3.39], [0.98, 2.96, 8.22], [8.48, 3.6, 7.72], [3.99, 3.64, 8.63], [9.77, 8.55, 2.9], [6.06, 5.42, 8.27], [3.15, 4.53, 6.52], [4.64, 2.56, 4.75], [7.69, 5.46, 0.67], [1.83, 9.57, 2.29], [0.73, 5.66, 2.75], [2.91, 7.8, 10.48], [3.43, 4.7, 3.28], [4.81, 4.98, 0.69], [2.82, 9.46, 5.22], [0.38, 7.97, 8.81], [0.12, 5.54, 6.84], [0.11, 6.51, 0.56], [9.85, 9.57, 0.47], [7.27, 3.67, 3.25], [1.5, 0.2, 7.46], [4.06, 9.79, 8.13], [0.51, 1.61, 0.74]]}}, "density": {"method": "The volume that VASP's r²SCAN+rVV10 gave after the learned potential's quench.", "known_error": "It was 4% from the measured density (root mean square) in 45 oxide glasses and dense films.", "g_per_cm3": 3.04}, "thermal_conductivity": {"method": "Calculated by the harmonic theory of Allen and Feldman, in r²SCAN+rVV10 without spin, by our plane-wave PAW DFT code. That relaxed the cell's atoms again at its volume, to 0.003 eV/Å, and found its force constants by perturbation theory, at 500 eV and Γ. They were interpolated to 4×4×4 wavevectors, with the long-ranged forces of the Born charges. A mode's diffusivity sums its couplings to the others by the heat flux, and we gave that sum's delta function a Gaussian's standard deviation of 1.6 meV, which is four spacings of the lower half of the modes. The modes have Bose–Einstein statistics, and the structure is frozen at every temperature. Anharmonicity, the long free paths of sound waves, any electrons' heat and a film's interfaces are left out.", "known_error": "It usually reads low, and it failed its check on films. For about 55 bulk oxide glasses at room temperature, it gave a median 0.8 of the measured value, and 0.65 to 1.1 for eight in ten. About a quarter of those were measured as diffusivities, which we multiplied by our own heat capacities. For 19 oxide and nitride films the median was 0.8 too, but that range was 0.5 to 1.6, and it predicted the changes between one laboratory's films no better than assuming none. In–Zn and In–Ga–Zn oxides read 0.45 to 0.75, and no oxide of Hf or Zr could be checked. Other temperatures are nearly unchecked, and the cold values can be much lower still, as Si₃N₄'s was at 100 K.", "cautions": ["Some of these results are doubtful; see the notes after them."], "at_300_k_w_per_m_k": 1.4, "along_x_y_and_z_at_300_k_w_per_m_k": [1.48, 1.4, 1.31], "by_temperature_w_per_m_k": {"100 K": 0.508, "150 K": 0.828, "200 K": 1.08, "250 K": 1.26, "300 K": 1.4, "400 K": 1.58, "500 K": 1.69, "600 K": 1.76}, "notes_on_the_results": {"cautions": ["In this cell, halving or doubling the Gaussian changes the value at 100 K by 13%."]}}, "dielectric_response": {"method": "Perturbation theory in r²SCAN+rVV10 by our DFT code, on a shifted 2×2×2 mesh, with the ions' part from the harmonic modes at Γ. One soft mode can dominate that part in a cell.", "known_error": "These weren't themselves checked against measurements. In 356 oxide cells both constants were a median 2% above those of a method in VASP, whose static constant erred by about 25% against measured oxides. That one was 1.6 to 1.8 times too high for five of nine films with much La or Zr, and only 0.4 to 0.6 of the four highest measured constants, those of Nb₂O₅, SrTa₂O₆, LaLuO₃ and a bismuth borate.", "electronic_dielectric_constant": 3.55, "static_dielectric_constant": 9.48, "mean_born_charges_e": {"Al": 2.79, "N": -2.33, "O": -2.03, "Si": 3.25}}, "run_times": ["r²SCAN+rVV10 relaxation, perturbation theory with a field and Allen–Feldman sums in our DFT code (105 atoms): 337 s on 16 vCPUs (AMD EPYC)."]}